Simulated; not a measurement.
{"formula": "HfPdAg", "space_group": "Cmcm", "property": "Bader charges", "method": {"name": "r²SCAN, with Bader's analysis of the density", "program": "our DFT code", "known_error": "In our tests on over 100 crystals, our DFT code's and VASP's mean charges of an element differed by 0.01 e in the median, and by about 0.3 e at most, in perchlorates, where our DFT code's match a calculation with all the electrons."}, "notes": ["A Bader charge is not an oxidation state: in a salt it's usually smaller, and in an alloy it also counts how the atoms share the space.", "Our own script averages the atoms' charges, and gives any maximum of the density on a bond between two like atoms of a non-metal or metalloid to those atoms.", "Electrons between the atoms, as in an electride, count as an atom's unless the density has a maximum there.", "The values leave out spin–orbit coupling."], "structure": {"cell": {"a": 4.907, "b": 8.745, "c": 4.907}, "sites": [["Hf", "4c", 0, 0.24, 0.25], ["Pd", "4c", 0, 0.9028, 0.25], ["Ag", "4c", 0, 0.5737, 0.25]], "relaxed_in": "r²SCAN", "starting_structure": "a calculated one from the Alexandria database"}, "values": {"mean_charges_e": {"Hf": 1.74, "Pd": -1.13, "Ag": -0.61}, "mean_basin_volumes_Å3": {"Hf": 13.6, "Pd": 20.4, "Ag": 18.6}}, "ground_state": {"method": "r²SCAN", "program": "our DFT code", "energy_above_hull_meV_per_atom": 0, "magnetic_order": "none"}, "run_times": {"this_property": ["Our DFT code, r²SCAN single point with Bader charges (6 atoms, 800 k-points): 18 s on 4 vCPUs (AMD EPYC)."]}}